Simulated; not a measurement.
{"formula": "C19H18O2", "space_group": "Cc", "property": "effective masses", "method": {"name": "r²SCAN+rVV10 without spin–orbit coupling or phonons, as the bare bands' conductivity masses, averaged over each edge's carriers at 300 K", "program": "The DFT code and BoltzTraP2 26.3.1"}, "notes": ["A carrier's mass is the harmonic mean over directions.", "The distance to the next band is the least at one k-point, among the states within 0.1 eV of the edge.", "A density-of-states mass gives the effective density of states at 300 K, and can lie under the conductivity mass where a band isn't parabolic.", "Coordinates of k are in the reciprocal axes of the conventional cell.", "The remaining notes are on the crystal's structure and ground state.", "In a crystal of molecules, the gap in r²SCAN+rVV10 was typically 35 to 45% narrower than by G₀W₀ in our tests."], "values": {"electron_mass_mₑ": 9.8, "electron_masses_by_direction_mₑ": {"along c": 4.5, "normal to the bc plane": 22, "along b": 28}, "electron_density_of_states_mass_mₑ": 6.4, "effective_density_of_conduction_states_at_300_K_per_cm3": 4.1e+20, "conduction_bottom_at": "Γ", "distance_to_the_next_conduction_band_eV": 0.01, "hole_mass_mₑ": 10, "hole_masses_by_direction_mₑ": {"at 10° from c": 4.9, "along b": 21, "at 10° from the normal to the bc plane": 27}, "hole_density_of_states_mass_mₑ": 8.7, "effective_density_of_valence_states_at_300_K_per_cm3": 6.4e+20, "valence_top_at": "near k = (0, 0.67, 0)", "distance_to_the_next_valence_band_eV": 0.02}, "structure": {"cell": {"a": 15.804, "b": 12.438, "c": 7.554, "beta": 111.3}, "sites": [["C", "4a", 0, 0.0537, 0], ["C", "4a", 0.0012, 0.3072, 0.7828], ["C", "4a", 0.0263, 0.4385, 0.0328], ["C", "4a", 0.0513, 0.1986, 0.3023], ["C", "4a", 0.0902, 0.0746, 0.0975], ["C", "4a", 0.0948, 0.3079, 0.8224], ["C", "4a", 0.1158, 0.1483, 0.2494], ["C", "4a", 0.1182, 0.4421, 0.0634], ["C", "4a", 0.1531, 0.3748, 0.9595], ["C", "4a", 0.2736, 0.3721, 0.5068], ["C", "4a", 0.2987, 0.3, 0.6608], ["C", "4a", 0.3388, 0.42, 0.4533], ["C", "4a", 0.3678, 0.125, 0.3644], ["C", "4a", 0.3883, 0.275, 0.7606], ["C", "4a", 0.4129, 0.1984, 0.9271], ["C", "4a", 0.4318, 0.3969, 0.5517], ["C", "4a", 0.443, 0.26, 0.1177], ["C", "4a", 0.4575, 0.3228, 0.7073], ["C", "4a", 0.4669, 0.1279, 0.3932], ["H", "4a", -0.0004, 0.4876, 0.1195], ["H", "4a", 0.0728, 0.2558, 0.4183], ["H", "4a", 0.1219, 0.2532, 0.7442], ["H", "4a", 0.1421, 0.036, 0.0578], ["H", "4a", 0.1622, 0.4961, 0.1695], ["H", "4a", 0.1871, 0.166, 0.324], ["H", "4a", 0.2253, 0.3744, 0.9856], ["H", "4a", 0.2023, 0.3888, 0.4301], ["H", "4a", 0.2471, 0.2614, 0.7012], ["H", "4a", 0.3207, 0.4762, 0.335], ["H", "4a", 0.3235, 0.0735, 0.1025], ["H", "4a", 0.3316, 0.073, 0.824], ["H", "4a", 0.3365, 0.2044, 0.327], ["H", "4a", 0.3597, 0.0998, 0.4958], ["H", "4a", 0.3813, 0.2893, 0.1356], ["H", "4a", 0.4693, 0.1471, 0.926], ["H", "4a", 0.4816, 0.3308, 0.1062], ["H", "4a", 0.4794, 0.5014, 0.3808], ["O", "4a", 0.3183, 0.0485, 0.2222], ["O", "4a", 0.3381, 0.1316, 0.9167]], "relaxed_in": "r²SCAN+rVV10", "starting_structure": "a measured one from the Crystallography Open Database"}, "ground_state": {"method": "r²SCAN+rVV10", "program": "dft", "energy_above_hull_meV_per_atom": 153, "magnetic_order": "none"}, "notes_on_the_results": {"notes": ["The remaining notes are on the crystal's structure and ground state.", "Its volume ends 8% smaller than in the measured structure from which it began. The calculation leaves out thermal and zero-point expansion."], "on_the_method": {"known_error": "We have no test on crystals of molecules or on bands as narrow as its electrons' and holes', whose masses depend strongly on the functional, and whose real carriers often hop as small polarons."}}, "run_times": {"this_property": ["r²SCAN+rVV10 single point with band energies, 6 runs (78 atoms, 18 k-points): from 18 s (bands at 1 k-point) to 3.4 min (bands at 320 k-points) on 16 vCPUs (Intel Xeon), summing to 9.8 min.", "BoltzTraP2, band interpolation and Boltzmann transport (78 atoms, 4 bands, 195 irreducible k-points): 4 s on 4 vCPUs (Intel Xeon).", "Together these used 2.6 vCPU-hours."]}}